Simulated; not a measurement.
{"formula": "GaN", "space_group": "P6_3mc", "property": "point defect", "of": {"defect": "Ni on Ga's site"}, "method": {"name": "DD-RSH-CAM supercell at one k-point, with the atoms relaxed from where r²SCAN left them after a search in PBEsol, and corrected for its size", "program": "VASP 6.6.1, with our DFT code for the band gap and the permittivities, and pydefect 0.10.1 for the correction", "known_error": "Only four levels of V to Ni in semiconductors were checked, which were 0.5 eV from measured ones on average and up to 1.2; those tests had no relaxation in the hybrid. This method failed a later check on 3d metals on a host atom's site, though it would have passed without the cases in Ge. It missed 4 of 13 measured levels, and we allowed at most a fifth. With each missed one put at a band edge, it was off by 27% of the gap on average, and a guess of mid-gap by 28%. That leaves out 32 more, which it hadn't settled or hadn't been run for. Of the 8 in hosts other than Ge it missed 1, and was off by 19%, against that guess's 23%."}, "notes": ["Charges from +3 to −3 were calculated, in a supercell of 72 atoms whose images lie 9.5 Å apart. There, at one mean-value k-point, away from Γ, VASP relaxed 39 defect structures with PBEsol, and then, with r²SCAN, the best at each charge that the defect held. A relaxation stops, often at its first step in the second functional, once it is predicted to gain under 4 meV more in the first or 8 meV in the second, and that gain is counted. One that runs out of steps may have up to 50 meV left. The size correction (after Kumagai and Oba) uses a static permittivity of 9.6 to 10.6 by axis.", "VASP then relaxed the perfect cell and eight of the defect's structures in DD-RSH-CAM, on the same lattice. The perfect cell's atoms hardly moved. The valence-band top is the perfect cell's highest level, moved by r²SCAN's step from its k-point to the true top, and the gap of 3.6 eV is DD-RSH-CAM's by our DFT code. DD-RSH-CAM's share of exact exchange falls from 100% at short range to 18% at long range, which is the inverse of the crystal's electronic permittivity, and is half way between at 0.3 Å.", "The remaining notes are on the crystal's structure and ground state.", "The gap in r²SCAN is typically 20 to 30% too narrow, by our tests."], "caution": "Some of these results are doubtful; see the notes after them.", "structure": {"cell": {"a": 3.183, "c": 5.183}, "sites": [["Ga", "2b", "1/3", "2/3", 0], ["N", "2b", "1/3", "2/3", 0.3768]], "relaxed_in": "r²SCAN", "starting_structure": "a calculated one from the Materials Project"}, "values": {"stable_charges": null, "transition_levels": null}, "ground_state": {"method": "r²SCAN", "program": "our DFT code", "energy_above_hull_meV_per_atom": 0, "magnetic_order": "none"}, "notes_on_the_results": {"notes": ["With r²SCAN, VASP also ran the states that are stable or nearly so in a larger supercell, of 140 atoms whose images lie 12.2 Å apart, but at a charge of +1, a carrier that was held in the first cell didn't stay localised there. So they all keep the first cell's energies, of which that state's is less sure than usual.", "Its levels in DD-RSH-CAM aren't settled, since at a charge of +1 a carrier has a wide orbital, which in so small a cell gains up to 0.4 eV too much by exchange with itself.", "Counting from the valence-band top, the study from r²SCAN's energies, in HSE06's gap of 3.2 eV, has (+1/0) at 0.44 eV; (0/−1) at 2.11 eV. That puts (+1/0) 2.75 eV and (0/−1) 1.08 eV below HSE06's conduction-band bottom. Not all of that study's levels are settled.", "These further numbers aren't settled. By DD-RSH-CAM's own states, at +3, +2, +1, 0, −1, −2 and −3, (+1/0) lies 0.12 eV above the valence-band top, and (0/−1) lies 1.67 eV above the valence-band top. The energy of so spread a hole depends on the cell. At its one k-point, the perfect crystal's highest filled level lies 0.14 eV below the valence-band top, and the hole gains up to 0.35 eV by exchange with itself.", "The functionals r²SCAN and HSE06 agree that this defect can turn negative (an acceptor level), and that it is stable at a charge of 0 and −1. A level counts here however deep it is, and needn't dope the crystal. Further charges may be stable in r²SCAN. The defect has no settled list of charges in DD-RSH-CAM. The one level that can be compared is (0/−1): r²SCAN and HSE06 put it 66% and 54% of the way up their gaps, and differ by 12% of the gap. Levels that aren't settled in DD-RSH-CAM are left out of this comparison, and the functionals may differ more on those. These results aren't independent: each hybrid starts from r²SCAN's structures and spins and tries no other charge, and r²SCAN takes HSE06's band edges.", "Across a series of dopants on Ga's site in this crystal, r²SCAN, HSE06 and DD-RSH-CAM mostly agree on the trend of the levels that all three give as values. Among 13 dopants, 24 pairs of those levels have the same charges and lie at least 5% of the gap apart in some functional, and all three put 23 of these pairs in the same order. That leaves out any level that one of them doesn't settle, on which they may agree less. On whether a dopant can turn positive, negative, both or neither anywhere in the gap, they agree for 11 of the 13 whose stable charges all three give."]}, "run_times": {"this_property": ["Our DFT code, r²SCAN DFPT permittivity and Born charges with their ground state (4 atoms, 486 k-points, further k-points of its own for the field's response): 12 s on 4 vCPUs (Intel Xeon).", "Our DFT code, RPA@r²SCAN dielectric matrix at one q-point with its ground state (4 atoms, 18 k-points, 408 empty bands, 150 eV screening cutoff): 4 s on 4 vCPUs (AMD EPYC).", "Our DFT code, DD-RSH-CAM single point (4 atoms, 245 k-points): 9 s on 16 vCPUs (AMD EPYC).", "Our DFT code, r²SCAN single point (4 atoms, 245 k-points): 5 s on 4 vCPUs (AMD EPYC).", "Our DFT code, HSE06 single point (4 atoms, 245 k-points): 9 s on 16 vCPUs (AMD EPYC).", "Our DFT code, r²SCAN single point with band energies (4 atoms, 486 k-points, bands at 4 k-points): 3 s on 4 vCPUs (AMD EPYC).", "Our DFT code, r²SCAN DFPT Γ-point phonons, permittivity and Born charges with their ground state (4 atoms, 486 k-points, further k-points of its own for the field's response): 17 s on 4 vCPUs (AMD EPYC).", "pydefect, finite-size charge corrections, 52 runs: 2 to 3 s each on 4 vCPUs, summing to 1.9 min.", "Its runs, timed or not, include those on the perfect crystal, and the semilocal search for the defect's structures."]}}